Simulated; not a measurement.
{"formula": "Bi2FeTiO6", "space_group": "P2_1/c", "property": "Bader charges", "method": {"name": "r²SCAN+U (U = 2.5 eV on Fe and 1.4 eV on Ti), with Bader's analysis of the density", "program": "our DFT code", "known_error": "In our tests on over 100 crystals, our DFT code's and VASP's mean charges of an element differed by 0.01 e in the median, and by about 0.3 e at most, in perchlorates, where our DFT code's match a calculation with all the electrons."}, "notes": ["A Bader charge is not an oxidation state: in a salt it's usually smaller, and in an alloy it also counts how the atoms share the space.", "Our own script averages the atoms' charges, and gives any maximum of the density on a bond between two like atoms of a non-metal or metalloid to those atoms.", "The values leave out spin–orbit coupling.", "The remaining notes are on the crystal's structure and ground state.", "In our tests on oxides, the gap in r²SCAN with a U missed measured ones by 0.5 eV on average, and was about as often too wide as too narrow.", "With spin–orbit coupling a gap in r²SCAN+U is usually too narrow, so it needn't be nearer the real one than the gap without.", "r²SCAN+U can choose the wrong magnetic order, or give one to a crystal that really has none."], "caution": "The crystal's structure or ground state is in some doubt; see the notes after the results.", "structure": {"cell": {"a": 5.467, "b": 5.851, "c": 9.366, "beta": 124.51}, "sites": [["Bi", "4e", 0.2382, 0.05, 0.7492], ["Fe", "2a", 0, 0, 0], ["Ti", "2d", 0.5, 0, 0.5], ["O", "4e", 0.1523, 0.1741, 0.4541], ["O", "4e", 0.2782, 0.7103, 0.4481], ["O", "4e", 0.361, 0.0338, 0.2535]], "relaxed_in": "r²SCAN+U (U = 2.5 eV on Fe and 1.4 eV on Ti)", "starting_structure": "a calculated one from the Alexandria database"}, "values": {"mean_charges_e": {"Bi": 1.97, "Fe": 1.47, "Ti": 2.36, "O": -1.29}, "mean_basin_volumes_Å3": {"Bi": 16.5, "Fe": 9.4, "Ti": 6.8, "O": 12.4}}, "ground_state": {"method": "r²SCAN+U", "program": "our DFT code", "energy_above_hull_meV_per_atom": 49, "magnetic_order": "antiferromagnetic"}, "notes_on_the_results": {"notes": ["The remaining notes are on the crystal's structure and ground state.", "Another structure of this formula, one from the Materials Project in space group P1, lies 10 meV per atom below the crystal.", "The ground state's band edges weren't searched for again with spin–orbit coupling, so its gap with that may be too wide."]}, "run_times": {"this_property": ["Our DFT code, r²SCAN+U single point with Bader charges (40 atoms, 96 k-points, spin-polarised): 3.8 min on 16 vCPUs (Intel Xeon)."]}}